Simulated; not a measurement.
{"formula": "Mn3Ti3S8", "space_group": "R-3m", "property": "magnetic ground state among collinear orders", "method": {"name": "r²SCAN", "program": "dft", "known_error": "On metals of V to Ni other than oxides and halides in our tests, it told rightly whether a magnet has a net moment or is an antiferromagnet in 82 of 96, made strong magnets' net moments 14% too large on average, and gave moments to 13 of 22 that have no magnetic order. Its competing phases and elements may have used any of our builds. Put on one zero, their energies agreed within 0.13 meV per atom in nine of ten, but about one magnetic run in fifty ended in another state."}, "notes": ["The moments are spins alone, and a site's is that within a sphere whose radius is about 0.4 of its atom's shortest bond.", "A label such as Mn1 counts that element's sites, in the structure's order.", "Moments that are too large can reverse the polarisation's sign, as they do in iron.", "In our tests r²SCAN made most magnetic metals' net moments too large, a few by over half. A weak moment can be several times too large, and even a large one may not be real.", "Without a U, r²SCAN can turn an insulating sulfide or selenide with moments into a metal, as r²SCAN did GaV₄S₈ in our tests, though most such metals had no gap in HSE06 either."], "caution": "Some of these results are doubtful; see the notes after them.", "structure": {"cell": {"a": 7.191, "c": 18.092}, "sites": [["Mn", "3a", 0, 0, 0], ["Mn", "6c", 0, 0, 0.3754], ["Ti", "9d", 0.5, 0, 0.5], ["S", "6c", 0, 0, 0.243], ["S", "18h", 0.1568, 0.8432, 0.0886]], "relaxed_in": "r²SCAN", "starting_structure": "a calculated one from the Alexandria database"}, "values": {"magnetic_order": "ferrimagnetic", "kind_of_order_is_decided_in_this_method": false, "net_moment_μB_per_formula_unit": 3.0, "magnetisation_T": 0.13, "site_moments_μB": {"Mn1": -4.19, "Mn2": 4.03, "Ti": -0.45}, "spin_polarisation_at_fermi_level_percent": -99, "list_of_orders": [{"order": "the ground state's order (spins opposed in none of the Ti–Ti pairs at 3.60 Å, none of the Mn1–Ti pairs at 3.69 Å and all of the Mn1–Mn2 pairs at 4.23 Å)", "energy_meV_per_magnetic_atom": -34}, {"order": "spins opposed in none of the Ti–Ti pairs at 3.60 Å, half of the Mn1–Ti pairs at 3.69 Å and all of the Mn1–Mn2 pairs at 4.23 Å", "energy_meV_per_magnetic_atom": -30}, {"order": "spins opposed in none of the Ti–Ti pairs at 3.60 Å, all of the Mn1–Ti pairs at 3.69 Å and all of the Mn1–Mn2 pairs at 4.23 Å (0.6 μB on Ti)", "energy_meV_per_magnetic_atom": -22}, {"order": "spins opposed in all of the Ti–Ti pairs at 3.60 Å, half of the Mn1–Ti pairs at 3.69 Å and 2/3 of the Mn1–Mn2 pairs at 4.23 Å (0.5 μB on only 2/3 of the Ti)", "energy_meV_per_magnetic_atom": -9.9}, {"order": "parallel spins (0.7 μB on Ti)", "energy_meV_per_magnetic_atom": 0}, {"order": "Mn opposed to Ti (spins opposed in none of the Ti–Ti pairs at 3.60 Å, all of the Mn1–Ti pairs at 3.69 Å and none of the Mn1–Mn2 pairs at 4.23 Å) (0.3 μB on Ti)", "energy_meV_per_magnetic_atom": 3.1}]}, "ground_state": {"method": "r²SCAN", "program": "dft", "energy_above_hull_meV_per_atom": 39}, "notes_on_the_results": {"notes": ["By their coarse meshes of k-points, the list's energies can be several meV off.", "The polarisation is averaged over about 0.1 eV, and is negative since it favours the minority spin.", "The magnetic order is undecided, since the lowest states are too close to rank with confidence. One of them has opposed spins and no net moment, and the values are for another. Spins are parallel out to 3.66 Å, and opposed in all of the Mn1–Mn2 pairs at 4.22 Å and in all of the Mn2–Ti pairs at 4.24 Å.", "This is the lowest state found from 17 collinear starts. The list's distances and energies, per Mn or Ti atom, are from rougher runs with fewer k-points, on the structure relaxed from parallel spins. With the two compared states relaxed and with the full k-points, this state lies 36 meV per Mn or Ti atom below parallel spins. The list leaves out further states, from −21 up.", "The majority spin has a gap of 0.54 eV, with the Fermi level within 0.05 eV of its upper edge."]}}